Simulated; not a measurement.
{"formula": "Mg2Ga2Se4S", "space_group": "P-3m1", "property": "band gap", "method": {"name": "HSE06, without phonons or spin–orbit coupling, but for the values that name the coupling", "program": "dft", "known_error": "In our tests on 150 semiconductors to which it gave 1 to 4 eV, HSE06 missed the measured gap by 0.3 eV on average, and was up to about 1 eV too narrow in ionic ones."}, "notes": ["The change that spin–orbit coupling makes to the gap is from HSE06 made self-consistent with it.", "In our tests on 16 gaps under 4 eV, HSE06 with the coupling was 0.2 eV narrower than measured on average, and it can be 1 eV narrower in an ionic crystal."], "structure": {"cell": {"a": 3.838, "c": 15.874}, "sites": [["Mg", "2d", "1/3", "2/3", 0.0936], ["Ga", "2d", "1/3", "2/3", 0.6725], ["Se", "2d", "1/3", "2/3", 0.3966], ["Se", "2d", "1/3", "2/3", 0.8175], ["S", "1a", 0, 0, 0]], "relaxed_in": "r²SCAN+rVV10", "starting_structure": "a calculated one, made by putting other elements into a structure from the Materials Project or the Crystallography Open Database and relaxing it with the learned potential PET-OMat"}, "values": {"band_gap_eV": 1.63, "gap_type": "direct", "valence_top_at": "Γ", "conduction_bottom_at": "Γ", "least_direct_gap_eV": 1.63, "band_gap_with_spin_orbit_eV": 1.49, "least_direct_gap_with_spin_orbit_eV": 1.49}, "ground_state": {"method": "r²SCAN+rVV10", "program": "dft", "energy_above_hull_meV_per_atom": 21, "band_gap_eV": 1.15, "magnetic_order": "none"}, "run_times": {"this_property": ["HSE06 single point with band energies (9 atoms, 98 k-points, bands at 1 k-point): 30 s on 16 vCPUs (AMD EPYC).", "r²SCAN+SOC single point with band energies (9 atoms, 36 k-points, with a search for the band edges over many further k-points): 9 s on 16 vCPUs (AMD EPYC).", "HSE06+SOC single point (9 atoms, 98 k-points): 2.2 min on 16 vCPUs (AMD EPYC).", "r²SCAN single point, 2 runs (9 atoms): 10 s (72 k-points) and 13 s (225 k-points) on 4 vCPUs (AMD EPYC).", "r²SCAN single point with band energies, 2 runs (9 atoms, 72 k-points): 9 s (bands at 3 k-points) and 12 s (bands at 38 k-points) on 4 vCPUs (AMD EPYC).", "Together these used 49 vCPU-minutes."]}}